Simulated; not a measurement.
{"formula": "CoSiC4O4F3", "space_group": "Cmce", "property": "orbital make-up of the electronic states", "method": {"name": "r²SCAN+U+rVV10 (U = 2.3 eV on Co), with Löwdin's projections of the states", "program": "our DFT code", "known_error": "In our tests on eleven compounds of Cr to Ni, VASP's U, which acts on other orbitals than our DFT code's, gave the d states 1 to 9 points more of the valence edge, in one made the lowest empty state another band's, and moved the d states' centre up by up to 0.4 eV and the anion's p down by up to 0.6 in the five where those were compared, while another choice of orbitals often changes a share by 10 to 60% of itself."}, "notes": ["Our DFT code projects the states on free atoms' orbitals, made orthogonal by Löwdin's method, and our own script averages over energy, so counts and shares are approximate.", "A shell's centre is the mean energy of the middle 80% of its filled states, over all its element's atoms, and its marks are the means around their 10% and 90% points. Its count includes its share of the bonds, so a formally empty shell has one too.", "What a shell has below the lowest energy that is counted, as in the 2s bands of N, O and F, is left out, so its count can be short.", "Energies are from the valence-band top, and states are counted down to −12 eV. A shell may have gaps between its marks, so its centre is a mean and needn't be a level. Weight in a distant band can pull a mark far out, and the centre too.", "The U lowers the filled states of the shell that it acts on and raises the empty ones, so these figures depend on its size.", "The shares of the highest filled and the lowest empty state are means over any states that are degenerate with them. Those within 0.3 eV can differ, since a flatter band nearby can outweigh that state.", "The rest of the states lies in shells that aren't named, such as most elements' outer s, or in no orbital, as between the atoms. Most metals' empty p shells aren't projected on, so their neighbours' counts and shares take in part of that weight.", "The remaining notes are on the crystal's structure and ground state.", "In a compound of low-spin Fe, Co or Ni without moments, the gap in r²SCAN+U+rVV10 can be too wide as well as too narrow."], "structure": {"cell": {"a": 7.898, "b": 10.98, "c": 17.784}, "sites": [["Co", "8f", 0, 0.1674, 0.1318], ["Si", "8f", 0, 0.0344, 0.859], ["C", "8f", 0, 0.1629, 0.2314], ["C", "8f", 0, 0.1699, 0.6242], ["C", "16g", 0.1893, 0.1458, 0.0795], ["O", "8f", 0, 0.0672, 0.6183], ["O", "8f", 0, 0.1613, 0.2956], ["O", "16g", 0.1924, 0.134, 0.4565], ["F", "8f", 0, 0.1028, 0.9378], ["F", "16g", 0.159, 0.0886, 0.8159]], "relaxed_in": "r²SCAN+U+rVV10 (U = 2.3 eV on Co)", "starting_structure": "a measured one from the Crystallography Open Database"}, "values": {"filled_shells": {"Co 3d": {"electrons_per_atom": 7.9, "centre_eV": -2.03, "lower_mark_eV": -5.6, "upper_mark_eV": -0.2}, "Si 3p": {"electrons_per_atom": 1.1, "centre_eV": -4.98, "lower_mark_eV": -7.7, "upper_mark_eV": -1.3}, "C 2p": {"electrons_per_atom": 2.2, "centre_eV": -5.47, "lower_mark_eV": -7.3, "upper_mark_eV": -2.9}, "O 2p": {"electrons_per_atom": 4.3, "centre_eV": -5.7, "lower_mark_eV": -8.2, "upper_mark_eV": -3.2}, "F 2p": {"electrons_per_atom": 5.6, "centre_eV": -4.93, "lower_mark_eV": -7.1, "upper_mark_eV": -3.7}}, "shares_within_0.3_eV_of_the_valence_band_top_percent": {"Co 3d": 54, "O 2p": 17, "C 2p": 15, "Si 3p": 1, "F 2p": 1, "the rest": 12}, "shares_within_0.3_eV_of_the_conduction_band_bottom_percent": {"C 2p": 49, "O 2p": 22, "Co 3d": 17, "Si 3p": 3, "F 2p": 1, "the rest": 8}, "shares_of_the_highest_filled_state_percent": {"Co 3d": 53, "O 2p": 17, "C 2p": 15, "Si 3p": 1, "F 2p": 1, "the rest": 13}, "shares_of_the_lowest_empty_state_percent": {"C 2p": 52, "O 2p": 23, "Co 3d": 16, "Si 3p": 3, "F 2p": 1, "the rest": 5}}, "ground_state": {"method": "r²SCAN+U+rVV10", "program": "our DFT code", "energy_above_hull_meV_per_atom": 457, "magnetic_order": "none"}, "notes_on_the_results": {"notes": ["The remaining notes are on the crystal's structure and ground state.", "Its volume ends 12% smaller than in the measured structure from which it began. The calculation leaves out thermal and zero-point expansion."]}, "run_times": {"this_property": ["Our DFT code, r²SCAN+U+rVV10 single point with density of states (52 atoms, 48 k-points, 324-point k-mesh for the density of states): 4.0 min on 16 vCPUs (Intel Xeon)."]}}